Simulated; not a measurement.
{"formula": "K3SnF7", "space_group": "Cm", "property": "refractive index and optical absorption", "method": {"name": "r²SCAN by independent particles, moved to HSE06's gap, without excitons, local fields, phonons or spin–orbit coupling", "program": "dft", "known_error": "In our tests on 54 crystals with direct gaps over 1.2 eV, it missed the refractive index measured below the gap by 3% on average, while Abbe numbers were about a quarter too high, and absorption near the edge was often only half the measured."}, "notes": ["The onsets rest on HSE06's gap, which is too narrow in such halides, and leave out excitons, which lower a real edge and so take back part of that error. In our tests on five, that gap lay from 1.5 eV under the measured edge of absorption to 0.3 above it.", "The remaining notes are on the crystal's structure and ground state.", "The gap of a halide in r²SCAN is typically 25 to 35% too narrow, by our tests."], "structure": {"cell": {"a": 8.613, "b": 8.335, "c": 6.543, "beta": 127.16}, "sites": [["K", "2a", 0, 0, 0], ["K", "4b", -0.0008, 0.2644, 0.4373], ["Sn", "2a", 0.4576, 0, 0.8881], ["F", "2a", 0.1892, 0, 0.5147], ["F", "2a", 0.3042, 0, 0.0237], ["F", "2a", 0.623, 0, 0.7691], ["F", "4b", 0.147, 0.3503, 0.1877], ["F", "4b", 0.3884, 0.2312, 0.7496]], "relaxed_in": "r²SCAN", "starting_structure": "a calculated one from the Alexandria database"}, "values": {"refractive_index_at_long_wavelengths": 1.4, "electronic_permittivity": 1.97, "refractive_index_at_589_nm": 1.41, "birefringence_at_long_wavelengths": 0.005, "birefringence_at_589_nm": 0.005, "abbe_number": 91, "onset_of_direct_absorption_at_1_per_μm_eV": 7.17, "onset_above_band_gap_eV": 0.57, "onset_of_direct_absorption_at_10_per_μm_eV": 8.08, "direct_absorption_at_589_nm_per_μm": 0, "efficiency_of_an_ideal_solar_cell_0.5_μm_thick_by_direct_absorption_percent": 0.0}, "ground_state": {"method": "r²SCAN", "program": "dft", "energy_above_hull_meV_per_atom": 33, "magnetic_order": "none"}, "notes_on_the_results": {"notes": ["Every transition is moved up by 1.43 eV, which makes the least direct gap 6.73 eV, as in HSE06. The band gap in HSE06 is 6.60 eV, and without phonons nothing is absorbed between the two.", "The transition across r²SCAN's least direct gap, at Γ, is forbidden or nearly so: its Kane energy 2|p|²/m is under 0.01 eV. The first transition at that point whose mean Kane energy is 1 eV or more lies 1.45 eV higher.", "Direct absorption that is under 1 per μm, but can still matter in a thick piece, begins at the least direct gap of 6.73 eV.", "Some polarisation reaches 1 per μm at 7.11 eV, and at 7.87 eV all of them do, a spread of 0.76 eV. The first polarisation lies at 50° from c and the last at 18° from a, 85° apart.", "Up to 14 eV, the mean ε₂, smoothed by 0.1 eV, has 5 peaks, of which the lowest in energy and the most prominent are 0.61 at 8.3 eV, 0.89 at 9.7 eV, 1.8 at 11.0 eV and 1.5 at 13.7 eV."]}, "run_times": {"this_property": ["HSE06 single point with band energies (11 atoms, 32 k-points, bands at 2 k-points): 12 s on 16 vCPUs (Intel Xeon).", "r²SCAN single point with independent-particle optics (11 atoms, 100 k-points, 84 bands, k·p interpolation between the k-points): 46 s on 4 vCPUs (Intel Xeon).", "r²SCAN single point with independent-particle optics (11 atoms, 100 k-points, 1 k-point for the optics, 24 empty bands): 31 s on 4 vCPUs (Intel Xeon).", "Together these used 8.3 vCPU-minutes."]}}